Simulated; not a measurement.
{"formula": "ZnSe", "space_group": "P6_3mc", "property": "relaxed structure and formation energy", "method": {"name": "r²SCAN", "program": "dft", "known_error": "On compounds other than oxides and halides in our tests, it missed measured formation enthalpies by 0.06 eV per atom and volumes by 1.6% on average. Its competing phases and elements may have used any of our builds. Put on one zero, their energies agreed within 0.13 meV per atom in nine of ten, but about one magnetic run in fifty ended in another state."}, "notes": ["A learned potential took the relaxation's first steps, and DFT finished it. No distortion of lower symmetry was looked for, except any that an order of spins or orbitals brings, so the crystal may be unstable against one.", "The hull is built from a list of measured and predicted phases of these elements, in the same method. Most of those were relaxed by a learned potential and then loosely by DFT, which in a few left the potential's cell as it was.", "A label such as Zn1 counts that element's sites, in the structure's order.", "A crystal with this formula and space group has been made, but this one began from another, predicted structure, and needn't have the same arrangement of atoms.", "The formation energy is relative to hcp Zn and trigonal Se.", "The gap in r²SCAN is typically 20 to 30% too narrow, by our tests."], "structure": {"cell": {"a": 4.004, "c": 13.112}, "sites": [["Zn", "2a", 0, 0, 0], ["Zn", "2b", "1/3", "2/3", 0.2498], ["Se", "2a", 0, 0, 0.187], ["Se", "2b", "1/3", "2/3", 0.4374]], "relaxed_in": "r²SCAN", "before_relaxation": {"source": "a calculated one from the Alexandria database", "space_group": "P6_3mc", "cell": {"a": 4.053, "c": 13.271}, "sites": [["Zn", "2a", 0, 0, 0], ["Zn", "2b", "1/3", "2/3", 0.2499], ["Se", "2a", 0, 0, 0.187], ["Se", "2b", "1/3", "2/3", 0.4374]]}}, "values": {"formation_energy_eV_per_atom": -0.849, "energy_above_hull_meV_per_atom": 0, "cohesive_energy_eV_per_atom": 2.85, "band_gap_eV": 1.89, "gap_is_direct": true, "least_direct_gap_eV": 1.89, "density_g_per_cm3": 5.27, "volume_Å3_per_atom": 22.75, "magnetic_order": "none", "dimensions_of_bonding": 3, "is_polar": true, "nearest_neighbours_Å": {"Zn–Se": 2.45}, "neighbours": {"Zn1": "4 Se at 2.45 Å [ZnSe₄ tetrahedron]", "Zn2": "4 Se (3 at 2.45 and 1 at 2.46 Å) [ZnSe₄ tetrahedron]", "Se1": "4 Zn at 2.45 Å", "Se2": "4 Zn (3 at 2.45 and 1 at 2.46 Å)"}, "lowest_mixture_of_other_formulas": [{"formula": "ZnSe2", "space_group": "Pa-3", "share_of_atoms": 0.75, "formation_energy_eV_per_atom": -0.432, "structure_is_from": "the Materials Project"}, {"formula": "Zn", "share_of_atoms": 0.25}], "energy_above_that_mixture_meV_per_atom": -525}, "measured": ["Measured on ZnSe (F-43m): band gap 2.58 eV (298 K, direct).", "Measured on ZnSe (zincblende, F-43m): band gap 2.71 eV (300 K).", "Measured on ZnSe (F-43m): band gap 2.7 eV (bulk).", "Measured on ZnSe (F-43m): band gap 2.6 eV (300 K).", "Measured on ZnSe (F-43m): band gap 2.6 eV (0 K).", "Measured on ZnSe (zincblende, F-43m): band gap 2.82 eV (0 K).", "Measured on ZnSe (phase not stated): cohesive energy 125 kcal/mol, or 2.71 eV per atom (four-coordinate structure).", "Measured on ZnSe (F-43m): cohesive energy 2.58 eV per atom (printed per chemical bond, four bonds per atom pair).", "Measured on ZnSe (F-43m): cohesive energy 119.2 kcal/mol (atomization energy per formula unit).", "Measured on ZnSe (F-43m): density 5.26 g/cm³ (300 K).", "Measured on ZnSe (sphalerite, F-43m): density 5.28 g/cm³.", "Measured on ZnSe (F-43m): density 5.27 g/cm³ (Irtran 4).", "Measured on ZnSe (F-43m): formation enthalpy -163 kJ/mol (298 K).", "Measured on ZnSe (F-43m): formation enthalpy -39.9 kcal/mol.", "Measured on ZnSe (F-43m): formation enthalpy -38 kcal/mol (298 K).", "Measured on ZnSe (F-43m): volume 22.55 Å³/atom (diffraction).", "Measured on ZnSe (F-43m): volume 22.76 Å³/atom (diffraction)."], "notes_on_the_results": {"notes": ["Through its 4 Se, each Zn shares corners with 12 Zn (Zn–Se–Zn 109 to 110°).", "Another structure of this formula, a measured one (COD 9008857) in space group F-43m, lies 2 meV per atom below the crystal, which counts as a tie, and has nearly the same volume.", "No moments survive from a start with parallel spins.", "The band gap is direct, at Γ."]}, "run_times": {"relaxation_and_ground_state": ["The learned potential PET-MAD, first guess at the structure, which DFT may not use (8 atoms): 11 s on 4 vCPUs (AMD EPYC).", "r²SCAN single point, 2 runs (8 atoms): 11 s (243 k-points) and 17 s (72 k-points, spin-polarised) on 4 vCPUs (AMD EPYC).", "r²SCAN relaxation (8 atoms, 72 k-points, 3 steps): 11 s on 4 vCPUs (AMD EPYC).", "r²SCAN single point with band energies, 2 runs (8 atoms, 72 k-points): 13 s (bands at 3 k-points) and 28 s (bands at 48 k-points) on 4 vCPUs (AMD EPYC).", "Together these used 6.1 vCPU-minutes."]}}